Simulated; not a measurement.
{"formula": "Eu2SiS4", "space_group": "P2_1/m", "property": "barrier to an ion's migration", "of": {"ion": "Eu", "charge": 2, "mechanism": "vacancy", "path": "the easiest"}, "method": {"name": "HSE06 in a supercell, on paths from nudged elastic bands in the learned potential PET-OMat", "program": "The DFT code, with UPET 0.3.1 and ASE 3.30 for the paths", "known_error": "In our tests on 21 barriers of charged defects in insulators, nearly all of them vacancies, HSE06 missed the measured one by 0.16 eV on average and was too low in 17, where r²SCAN missed by 0.13 eV; none of those tests was on a magnet."}, "notes": ["The barrier is the least energy, above the lowest form of one isolated vacancy, at which the hops that were found join into an endless path. The energy to make the vacancy, its binding to other defects, and zero-point motion are left out.", "The potential's own figures come from structures that the learned potential PET-OMat relaxed and DFT didn't. The potential was trained on PBE, and has no notion of charge.", "HSE06 samples the supercell's whole zone with a mesh of 4 k-points.", "For such a defect a potential can be much farther from DFT than for a simple ion in a salt. PET-OMat takes no spins as input, and learned mostly from parallel ones.", "An element's sites are numbered in the order in which the structure lists them.", "The search follows a limited number of forms and hops, and can miss a lower path.", "Fixed settings of the search for hops, unless a run says otherwise: BFGS relaxes the defect's forms to 0.015 eV/Å or for 150 steps, whichever comes first. Each hop is first relaxed halfway along, in up to 5 of the roomiest ways past the atoms in between. Only hops that may bear on a barrier, and a few more, get a band, by one of those ways. Another way gets one only if its middle lies below that band's top, so a lower way can be missed. A band starts with 5 to 9 images between its ends, and has springs of 1 eV/Å² and the improved tangent. FIRE moves it to 0.3 eV/Å or for 25 steps, and then, with its top image climbing and looser limits for the others, to 0.04 eV/Å or for 80 steps. A band that passes a resting place is split there. A top image that hasn't settled is then moved on its own, by BFGS. A hop is given up if its ends relax to other places, if over 0.12 eV/Å is left on its top image, or if an atom jumps over 2.2 Å between images. In a larger cell BFGS relaxes each form and saddle to 0.01 eV/Å or for 110 steps, with a saddle kept from moving along its unstable mode, or along its band if none is found. It counts as lost there if its fastest atom's distance to one of its 4 nearest neighbours changes by over 0.3 Å. Any band still running 120 minutes into the search is stopped, and so is any relaxation at 180 minutes.", "Fixed settings of the denser bands in PET-OMat: up to 12 hops that still have no saddle, and may decide the easiest path or the barrier that was asked for, get such bands from two starts, and keep the lower. Those have 7 to 35 images between their ends, whatever number the run has set, and springs of 5 eV/Å². FIRE moves them whole for up to 250 steps, and only then do their top images climb, by BFGS. They are given up 220 minutes into the search, and in this potential the search's other two limits on time are 180 minutes longer than usual.", "Fixed settings of DFT's correction of a hop: it takes up to 10 quasi-Newton steps, which start from the potential's force constants and move no atom over 0.2 Å. They end once the next is predicted to change the energy by under 0.02 eV, or 0.06 after the last that is allowed, and that change is added. A saddle whose first forces reach 0.15 eV/Å (rms) is also tested by a step off it, if any step is left. HSE06 takes its own such steps after the semilocal functional's, from that one's geometry and force constants wherever it has settled the cell.", "The remaining notes are on the crystal's structure and ground state.", "r²SCAN can make the volume of a compound of divalent Eu 5% too small.", "r²SCAN puts europium's filled 4f states too high, so the real gap may be much wider than r²SCAN's.", "r²SCAN can choose the wrong magnetic order, or give one to a crystal that really has none."], "caution": "Some of these results are doubtful; see the notes after them.", "values": {"barrier_eV": 1.08, "path_crosses_the_crystal": "along b", "hops_calculated_in_DFT": [{"between": "Eu2 and Eu2", "length_Å": 4.81, "saddle_above_the_lowest_form_eV": 1.08}], "neighbours_of_the_moving_ion": {"at_the_limiting_saddle": "4 S at 2.76 to 3.14 Å, 2 more S at 3.54 to 3.85 Å and 3 Si at 3.92 to 4.56 Å", "nearest_other_atom_there": "Eu at 3.97 Å", "nearest_S_there_had_they_not_moved": "2.09 to 3.42 Å", "nearest_S_when_it_is_on_its_lattice_site": "8 at 2.97 to 3.42 Å"}, "by_the_learned_potential_alone": {"barrier_without_size_correction_eV": 1.05, "energies_along_the_limiting_hop_without_size_correction_eV": [0.01, 0.12, 0.34, 0.69, 1.05, 0.86, 0.61, 0.44, 0.28, 0.11, 0.0], "limiting_hop_bows_by_Å": 0.4}}, "structure": {"cell": {"a": 6.547, "b": 6.584, "c": 8.09, "beta": 108.09}, "sites": [["Eu", "2e", 0.2175, 0.25, 0.0503], ["Eu", "2e", 0.2713, 0.25, 0.5693], ["Si", "2e", 0.7762, 0.25, 0.2012], ["S", "2e", 0.5821, 0.25, 0.3685], ["S", "2e", 0.6067, 0.25, 0.9317], ["S", "4f", 0.009, -0.0003, 0.7391]], "relaxed_in": "r²SCAN", "starting_structure": "a measured one from the Crystallography Open Database"}, "ground_state": {"method": "r²SCAN", "program": "dft", "energy_above_hull_meV_per_atom": 0, "magnetic_order": "ferromagnetic"}, "notes_on_the_results": {"notes": ["The supercell has 56 atoms and repeats every 10.9 Å, with the crystal's lattice held. The vacancy is made by removing Eu²⁺, against a uniform background charge, so no polaron goes with it. The lattice is r²SCAN's, and HSE06's own could give another barrier. The potential has no notion of charge, so its own energies may be those of another charge.", "In PET-OMat the perfect supercell is slightly unstable: relaxed from small random shifts, its atoms end up to 0.21 Å from their sites, and its energy falls by 1.4 meV per atom, or 0.08 eV in all. The hops are those of the distorted supercell, with one of each kind standing for the rest.", "As the potential relaxes it in this supercell, without DFT, the vacancy is lowest at Eu2. It is 0.32 eV higher at Eu1.", "The barrier isn't corrected for the strain between the defect and its periodic copies, which is often worth 0.1 eV. The potential's correction, from a cell of 280 atoms (18.6 Å), wasn't applied, since not every form and saddle could be followed into that cell. By a sum over point charges, the charge's interaction with its copies makes the barrier too high by about 0.8 eV divided by the static permittivity, which wasn't calculated.", "For comparison, r²SCAN by the DFT code puts the limiting saddle 1.13 eV above the same form of the vacancy, in the same supercell, where HSE06 has 1.08.", "The supercell's net moment is 105.0 μB with the vacancy at rest, and 105.0 at the saddle, where the moving Eu has 6.9. Each was started from one pattern of spins, and other states of the spins or orbitals, which weren't searched, could shift the barrier.", "On the vacancy as r²SCAN had relaxed it, HSE06 found forces of 0.09 eV/Å (rms), and took 1 step, which moved atoms by up to 0.03 Å. On the saddle as r²SCAN had relaxed it, HSE06 found forces of 0.09 eV/Å (rms), and took 1 step, which moved atoms by up to 0.03 Å.", "Of 10 candidate hops, the potential has a finished band for 6. With no correction for the cell's size, it has the limiting hop's top at 1.05 eV. The lowest hops that this calculation left to the potential are one from Eu2 to Eu1, of 4.10 Å in the ac plane, with its top at 1.26 eV; one from Eu2 to Eu1, of 4.01 Å in the ac plane, at 1.43 eV; one from Eu2 to Eu2, of 4.72 Å, at 1.48 eV. Those with no finished band include one from Eu2 to Eu1, of 6.21 Å along [201], whose roughly relaxed middle lies at 2.22 eV.", "HSE06's barrier was sought only for the easiest path. In the semilocal functional, the easiest path takes 1.13 eV, and joining hops into one network in all three directions takes 1.69 eV, by a calculation that rests partly on structures which only the potential relaxed.", "In the supercell the potential has 1.05 eV for the saddle that limits its own easiest path, and on the same structures, with no atom moved, a second potential, MACE-MPA-0, has 1.01 eV."]}, "run_times": {"this_property": ["PBEsol+U single point (14 atoms, 12 k-points, spin-polarised): 10 s on 4 vCPUs (AMD EPYC).", "HSE06 single point, 6 runs (spin-polarised): from 39 s (14 atoms, 24 k-points) to 2.1 min (55 atoms, 4 k-points, charged cell) on 16 vCPUs, summing to 9.5 min.", "r²SCAN single point (14 atoms, 24 k-points, spin-polarised): 17 s on 4 vCPUs (AMD EPYC).", "r²SCAN single point, 5 runs (55 atoms, 4 k-points, spin-polarised, charged cell): 24 to 31 s each on 16 vCPUs (AMD EPYC), summing to 2.2 min.", "The learned potential PET-OMat, relaxations and nudged elastic bands for a vacancy's hops, then single points of the smaller cell in MACE-MPA-0 (55 atoms, at least 6 paths, minima and saddles relaxed again with 279 atoms): 5.0 min on 16 vCPUs (AMD EPYC).", "The learned potential PET-OMat, finite-difference Hessian to precondition DFT's steps, 2 runs (55 atoms): 26 to 42 s each on 4 vCPUs.", "Together these used 4.6 vCPU-hours."]}}